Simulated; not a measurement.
{"step": "N2* → 2 N*", "face": "D0₂₃-ZrAl₃(110)", "about": "Part of a network of reactions for the thermal atomic layer deposition of ZrAl3 on itself. The slab was cut from the crystal at rev-vdW-DF2's lattice (a = 4.007, c = 17.296 Å), and is 8.6 Å thick, with its lowest 57% of atoms held and Al outermost. In rev-vdW-DF2 it had the lowest surface energy of 26 endings of 5 low-index faces that aren't polar, each in its smallest cell, at chemical potentials midway between those of the film's equilibria with its two neighbouring solids. In rev-vdW-DF2's tests of this slab with Cl, CO and an adatom, a finer k-mesh than the energies' moved an energy of adsorption by up to 0.03 eV (1.9%), a wider cell (where the site was the same) by 0.01 eV (0.7%), and more held layers by 0.05 eV (3.6%), where the percentages are of those energies' mean size. The film is taken to be this form of the crystal, though it may grow in another, or be amorphous.", "method": "Plane-wave PAW DFT in our DFT code. rev-vdW-DF2 made the structures and vibrations, from starts that learned potentials proposed, and r²SCAN+rVV10, optB88-vdW and RPBE are single points on those structures. optB88-vdW is close kin to rev-vdW-DF2, so their agreement shows little, and RPBE has no dispersion, so it binds large fragments too weakly. A star marks what is adsorbed. Each fragment is alone in its cell on a clean face, where a film that grows is crowded and rough. Energies are electronic, with no zero-point energy unless they say so. The slab is Al66Zr18, with its lowest 48 atoms held, in a cell of 1.47 nm² by 22.5 Å, with a dipole correction. Its k-mesh is 2×2 shifted for structures and 3×3 shifted for energies, which are extrapolated from a Gaussian smearing of 0.2 eV. Each energy had a search for lower electronic states. rev-vdW-DF2's also tested for a magnet, and the other methods have spin only where it found one. Wavenumbers are with the slab held still, so by the reduced mass the stretch of a bond to one of its atoms is too low, by up to about half where that atom is much the lighter. Reactants and products are each at their lowest found, and apart, from runs that aren't among those timed here. Free molecules and solids were relaxed in rev-vdW-DF2 too, in cells and meshes of their own, and each method has one cutoff for them and the slab. Atoms count as bonded within 1.22 times the sum of their covalent radii plus 0.1 Å, and hollows of different stacking aren't told apart.", "search": "The learned potential PET-MAD began 18 scans and 40 guesses with the bonds half made, and refined the lowest, which it also tried at 24 other places. Another learned potential climbed from 32 copies of the lowest tops. DFT tried 2 of the lowest paths, and a lower one may exist. Moves between sites and conformers are taken to be faster than the step. One calculator jumped between all these structures, which is the likely cause of any warning on its trajectory's energy.", "known_errors": ["Against 15 barriers of small molecules on Ru, Rh, Ir and NiAl, derived from measurements (three are those of functionals that match molecular beams, one of them RPBE), the mean absolute error was 0.41 eV (46% of the mean size) in rev-vdW-DF2, 0.50 (55%) in r²SCAN+rVV10, 0.35 (39%) in optB88-vdW and 0.16 (18%) in RPBE. On average rev-vdW-DF2 put the 7 from the gas 0.56 eV (77%) too low, the 5 splittings on the surface 0.29 eV (31%) too low and the 3 recombinations 0.28 eV (22%) too high. In rev-vdW-DF2, 29 differences between them of over 0.2 eV (0.87 on average) were 58% off, and 86% had the right sign. So rev-vdW-DF2 missed our pass mark (0.2 eV and 25%, with differences under 50% off and 85% right in sign). RPBE met it. Trends between faces are barely tested. No measured case had a halogen, a precursor or a large ligand, or was on Mo or a silicide.", "A random 162 steps were searched again on PET-MAD alone, about three times as hard and from another seed. In rev-vdW-DF2 its top was over 0.1 eV lower (about 14% of a typical barrier) in 24, and that much higher in 11. Only 10 of the lower ones were converged saddles that lead to the products, and those were at most 0.5 eV lower.", "As a test of the program alone, VASP made r²SCAN+rVV10 single points on the same structures for 1099 steps of smaller fragments without spin. Its barriers differed from our DFT code's by a mean 0.004 eV (0.6% of their mean size), and by at most 0.03."], "outcome": "The top is a saddle that was converged on DFT's forces, with a negative curvature along its mode. DFT relaxations from its two sides gave the structures before and after it. Those could stop at 0.05 eV/Å, so either may be a shelf and no true minimum.", "top_above_the_reactants_eV": {"rev-vdW-DF2": 0.29, "r²SCAN+rVV10": 0.28, "optB88-vdW": 0.23, "RPBE": 0.32, "range": "0.09 eV, 32% of their mean size (0.06 eV without RPBE)"}, "top_above_the_free_molecule_eV": {"rev-vdW-DF2": -0.46, "r²SCAN+rVV10": -0.35, "optB88-vdW": -0.57, "RPBE": 0.39, "range": "0.96 eV, 217% of their mean size (0.22 eV without RPBE)", "signs": "differ, but only by RPBE's"}, "reaction_energy_eV": {"rev-vdW-DF2": -2.05, "r²SCAN+rVV10": -2.36, "optB88-vdW": -2.22, "RPBE": -1.9, "range": "0.46 eV, 22% of their mean size (0.31 eV without RPBE)", "signs": "agree"}, "rates": {"about": "By transition-state theory, at kT/h over the highest in free energy of the top and the two sides, with no tunnelling, diffusion or count of equivalent paths. Where two fragments meet, a constant is per site, and is to be multiplied by both coverages. The adsorbate's atoms vibrate harmonically on a rigid slab, with imaginary modes and those under 50 cm⁻¹ raised to that, which understates the entropy of what is loosely bound.", "°C": [200, 300, 400], "forward": {"rev-vdW-DF2_zero_point_change_to_the_top_eV": -0.04, "rev-vdW-DF2_prefactor_over_the_top_at_300_°C_per_s": "9.0e+12", "log10_rate_constant_per_s": {"rev-vdW-DF2": [10.2, 10.7, 11.1], "r²SCAN+rVV10": [10.3, 10.8, 11.2], "optB88-vdW": [10.8, 11.3, 11.5], "RPBE": [10.0, 10.5, 10.9], "range": [0.8, 0.8, 0.6], "range_without_RPBE": [0.6, 0.6, 0.4]}}, "backward": {"rev-vdW-DF2_zero_point_change_to_the_top_eV": -0.02, "rev-vdW-DF2_prefactor_over_the_top_at_300_°C_per_s": "2.5e+12", "log10_rate_constant_per_s": {"rev-vdW-DF2": [-12.4, -8.0, -5.0], "r²SCAN+rVV10": [-15.6, -10.7, -7.3], "optB88-vdW": [-13.5, -9.0, -5.8], "RPBE": [-11.0, -6.9, -4.1], "range": [4.6, 3.8, 3.2], "range_without_RPBE": [3.2, 2.7, 2.3]}}, "from_the_gas": {"about": "Of an ideal gas that is trapped at every collision, and then either leaves or takes this step, on 15 sites a nm².", "collisions_per_site_and_s_at_10_Pa": [15000.0, 14000.0, 13000.0], "log10_chance_per_collision": {"rev-vdW-DF2": [0.0, -0.1, -0.4], "r²SCAN+rVV10": [-0.3, -0.7, -1.0], "optB88-vdW": [0.0, 0.0, -0.1], "RPBE": [-7.9, -7.1, -6.5], "range": [7.9, 7.1, 6.4], "range_without_RPBE": [0.3, 0.7, 0.9]}}}, "in_rev-vdW-DF2": {"apart": {"N2*": "N to 2 Al and 1 Zr (×2)", "N*": "N to 2 Al and 2 Zr"}, "along_the_path": {"before": {"eV_against_the_top_on_the_structures_mesh": -0.3, "parting_N1–N2_Å": 1.44, "bonded": "N to 2 Al and 1 Zr (×2)"}, "top": {"eV_against_the_top_on_the_structures_mesh": 0.0, "parting_N1–N2_Å": 1.87, "bonded": "N to 2 Al and 1 Zr (×2)"}, "after": {"eV_against_the_top_on_the_structures_mesh": -2.1, "parting_N1–N2_Å": 3.57, "bonded": "N to 2 Al and 1 Zr; N to 2 Al and 2 Zr"}}, "at_the_top": {"bonds_to_the_slab_Å": {"N1–Al(s)": [1.9, 1.9], "N1–Zr(s)": [2.26], "N2–Al(s)": [1.92, 1.92], "N2–Zr(s)": [2.24]}, "bader_charge_e": -3.24, "bader_charges_e": {"N1": -1.64, "N2": -1.61}, "work_function_eV": {"clean": 4.21, "with_it": 4.37}, "d_band_centre_of_the_bonded_atoms_when_clean_eV": 1.24, "largest_move_of_a_slab_atom_Å": 0.25, "wavenumbers_cm-1": "403i 361 399 421 509 624", "structure_Å": "N1 0.00 0.00 0.43; N2 -1.33 1.31 0.60; Zr(s) -0.81 0.79 -1.52; Al(s) 1.75 0.43 -0.14; Al(s) -0.40 -1.76 -0.14; Al(s) -1.14 3.17 0.14; Al(s) -3.18 1.09 0.14"}}, "notes": ["No barrier was sought between the gas and its adsorbed state."], "run_times": ["a search for a fragment's poses with the learned potential PET-MAD (86 atoms): 219 s on 16 vCPUs (AMD EPYC).", "a search for a step's saddles with the learned potential PET-MAD (86 atoms): 763 s on 16 vCPUs (AMD EPYC).", "rev-vdW-DF2 search for a saddle and its ends in our DFT code, with the learned potential PET-MAD choosing the steps (86 atoms): 408 s on 16 vCPUs (AMD EPYC).", "rev-vdW-DF2 relaxation of a slab in our DFT code (84 atoms): 34 s on 16 vCPUs (Intel Xeon).", "rev-vdW-DF2 single point on a slab in our DFT code, with a search for lower electronic states, 3 runs (84 to 86 atoms): 20 to 526 s each on 16 vCPUs (AMD EPYC, Intel Xeon).", "r²SCAN+rVV10 single point on a slab in our DFT code, with a search for lower electronic states, 2 runs (84 to 86 atoms): 74 to 92 s each on 16 vCPUs (AMD EPYC).", "optB88-vdW single point on a slab in our DFT code, with a search for lower electronic states, 2 runs (84 to 86 atoms): 33 to 95 s each on 16 vCPUs (AMD EPYC, Intel Xeon).", "RPBE single point on a slab in our DFT code, with a search for lower electronic states, 2 runs (84 to 86 atoms): 25 to 28 s each on 16 vCPUs (AMD EPYC).", "searches for saddles and their ends with a learned potential, and not DFT (86 atoms): 35 s on one shared H100.", "rev-vdW-DF2 force constants of an adsorbate by finite differences in our DFT code (86 atoms): 260 s on 16 vCPUs (Intel Xeon)."]}